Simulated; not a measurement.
{"formula": "YNi2As2", "space_group": "P4/nmm", "property": "Bader charges", "method": {"name": "r²SCAN, with Bader's analysis of the density", "program": "our DFT code", "known_error": "In our tests on over 100 crystals, our DFT code's and VASP's mean charges of an element differed by 0.01 e in the median, and by about 0.3 e at most, in perchlorates, where our DFT code's match a calculation with all the electrons."}, "notes": ["Sites are numbered by element in the order of the structure's list, and are given only where an element's atoms differ by 0.05 e or more.", "A Bader charge is not an oxidation state: in a salt it's usually smaller, and in an alloy it also counts how the atoms share the space.", "Our own script averages the atoms' charges, and gives any maximum of the density on a bond between two like atoms of a non-metal or metalloid to those atoms.", "Electrons between the atoms, as in an electride, count as an atom's unless the density has a maximum there."], "caution": "The crystal's structure or ground state is in some doubt; see the notes after the results.", "values": {"mean_charges_e": {"Y": 1.76, "Ni": -0.22, "As": -0.66}, "charges_of_unlike_sites_e": {"Ni1": -0.17, "Ni2": -0.26, "As1": -0.51, "As2": -0.82}, "mean_basin_volumes_Å3": {"Y": 15.0, "Ni": 13.2, "As": 19.0}}, "structure": {"origin_choice": 2, "cell": {"a": 4.133, "c": 9.3}, "sites": [["Y", "2c", 0.25, 0.25, 0.2473], ["Ni", "2a", 0.75, 0.25, 0], ["Ni", "2c", 0.25, 0.25, 0.6204], ["As", "2b", 0.75, 0.25, 0.5], ["As", "2c", 0.25, 0.25, 0.87]], "relaxed_in": "r²SCAN", "starting_structure": "a calculated one from the Open Quantum Materials Database"}, "ground_state": {"method": "r²SCAN", "program": "our DFT code", "energy_above_hull_meV_per_atom": 47, "magnetic_order": "none"}, "notes_on_the_results": {"notes": ["The remaining notes are on the crystal's structure and ground state.", "Learned potentials relaxed some other structures of this formula and put them higher, and DFT didn't calculate them, so one may still be lower."]}, "run_times": {"this_property": ["Our DFT code, r²SCAN single point with Bader charges (10 atoms, 576 k-points): 38 s on 4 vCPUs (AMD EPYC)."]}}